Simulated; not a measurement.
{"formula": "TaCrIr2", "space_group": "P4/mmm", "property": "relaxed structure and formation energy", "method": {"name": "r²SCAN", "program": "dft", "known_error": "On magnetic metals in our tests, it missed measured formation enthalpies by 0.08 eV per atom and volumes by 2% on average. Its competing phases and elements may have used any of our builds. Put on one zero, their energies agreed within 0.13 meV per atom in nine of ten, but about one magnetic run in fifty ended in another state."}, "notes": ["A learned potential took the relaxation's first steps, and DFT finished it. No distortion of lower symmetry was looked for, except any that an order of spins or orbitals brings, so the crystal may be unstable against one.", "The values with spin–orbit coupling rest on a further run, with no atom moved and the spins started along c. All the others leave it out.", "The hull is built from a list of measured and predicted phases of these elements, in the same method. Most of those were relaxed by a learned potential and then loosely by DFT, which in a few left the potential's cell as it was.", "In our tests the cohesive energies of 22 transition metals missed by 0.4 eV per atom on average, and a compound carries its elements' errors in proportion.", "The states at the Fermi level are averaged over about 0.1 eV.", "The formation energy is relative to bcc Ta, antiferromagnetic bcc Cr and fcc Ir.", "Our list of phases has no other structure of this formula, so none was compared.", "r²SCAN puts the magnetic metals Cr, Fe and Co too low in energy beside many of their compounds, so one that has been made can seem unstable, most of all where that element is among its competing phases. In our tests, the formation energies of CoSb, Co₂P, Zr₂Co, HfCo₂, FeGe, FeSi and Cr₃Si lay about 0.1 to 0.2 eV per atom above measured ones, but those of Pt's alloys with Cr or Fe (CrPt₃, FePt, FePt₃ and Fe₃Pt) lay about as far below.", "r²SCAN can give a metal moments that are too large, or that the real one lacks, and can choose the wrong order."], "caution": "Some of these results are doubtful; see the notes after them.", "structure": {"cell": {"a": 4, "c": 3.71}, "sites": [["Ta", "1a", 0, 0, 0], ["Cr", "1c", 0.5, 0.5, 0], ["Ir", "2e", 0, 0.5, 0.5]], "relaxed_in": "r²SCAN", "before_relaxation": {"source": "a calculated one from the Alexandria database", "space_group": "P4/mmm", "cell": {"a": 3.976, "c": 3.774}, "sites": [["Ta", "1a", 0, 0, 0], ["Cr", "1c", 0.5, 0.5, 0], ["Ir", "2e", 0, 0.5, 0.5]]}}, "values": {"formation_energy_eV_per_atom": -0.536, "energy_above_hull_meV_per_atom": 6, "cohesive_energy_eV_per_atom": 6.96, "band_gap_eV": 0.0, "states_at_fermi_level_per_eV_per_atom": 0.32, "unenhanced_sommerfeld_coefficient_mJ_per_K2_per_mol_of_atoms": 0.76, "density_g_per_cm3": 17.27, "volume_Å3_per_atom": 14.84, "magnetic_order": "antiferromagnetic", "kind_of_order_is_decided_in_this_method": true, "net_moment_μB_per_formula_unit": 0.0, "formation_energy_with_spin_orbit_eV_per_atom": -0.539, "band_gap_with_spin_orbit_eV": 0.0, "states_at_fermi_level_with_spin_orbit_per_eV_per_atom": 0.35, "dimensions_of_bonding": 3, "is_polar": false, "nearest_neighbours_Å": {"Cr–Ir": 2.73, "Ta–Ir": 2.73}, "neighbours": {"Ta": "8 Ir at 2.73 Å and 4 Cr at 2.83 Å [cuboctahedron]", "Cr": "8 Ir at 2.73 Å and 4 Ta at 2.83 Å [cuboctahedron]", "Ir": "4 Ta at 2.73 Å, 4 Cr at 2.73 Å and 4 Ir at 2.83 Å [cuboctahedron]"}, "shortest_distances_of_other_pairs_Å": {"Ta–Ta": 3.71, "Cr–Cr": 3.71}, "lowest_mixture_of_other_formulas": [{"formula": "TaIr2", "space_group": "I4_1/amd", "share_of_atoms": 0.75, "formation_energy_eV_per_atom": -0.723, "structure_is_from": "our own calculations"}, {"formula": "Cr", "share_of_atoms": 0.25}], "energy_above_that_mixture_meV_per_atom": 6}, "notes_on_the_results": {"notes": ["In its magnetic order, a distortion strains the crystal by up to 0.4%, which is averaged out in the structure that is given."]}, "run_times": {"relaxation_and_ground_state": ["The learned potential PET-OMat, first guess at the structure, which DFT may not use (4 atoms): 9 s on 4 vCPUs (AMD EPYC).", "r²SCAN single point, 12 runs: from 5 s (4 atoms, 588 k-points, light settings) to 16 s (8 atoms, 384 k-points, spin-polarised, light settings) on 4 vCPUs, summing to 2.0 min.", "r²SCAN single point (8 atoms, 720 k-points, spin-polarised): 14 s on 16 vCPUs (AMD EPYC).", "r²SCAN relaxation (4 atoms, 640 k-points, spin-polarised, 6 steps): 21 s on 4 vCPUs (AMD EPYC).", "r²SCAN relaxation, 3 runs (spin-polarised, 5 steps): from 9 s (8 atoms, 384 k-points) to 15 s (4 atoms, 3,528 k-points) on 16 vCPUs (AMD EPYC), summing to 37 s.", "r²SCAN single point with band energies (8 atoms, 720 k-points, bands at 324 k-points, spin-polarised): 19 s on 16 vCPUs (AMD EPYC).", "r²SCAN single point with density of states (8 atoms, 160 k-points, 1,280-point k-mesh for the density of states, spin-polarised): 17 s on 16 vCPUs (AMD EPYC).", "r²SCAN+SOC single point with density of states (8 atoms, 160 k-points, 1,280-point k-mesh for the density of states): 31 s on 16 vCPUs (AMD EPYC).", "Together these used 41 vCPU-minutes."]}}